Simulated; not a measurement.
{"formula": "Ca4Nb2O9", "space_group": "P2_1/c", "property": "infrared spectrum", "method": {"name": "r²SCAN, from the harmonic vibrations at Γ and the Born charges", "program": "dft", "known_error": "In our tests of r²SCAN on 200 measured infrared and Raman lines of 41 crystals, half of the frequencies were within 1.6% and nine in ten within 7%, soft ones worst, but no intensity was compared with a measurement."}, "notes": ["By symmetry, the optical modes are 42Ag + 42Bg, seen in Raman spectra alone; and 47Au + 46Bu, seen in infrared spectra alone.", "Only a few kinds of bond are examined in naming a mode's motion, so it may also stretch others.", "The lines are at their harmonic, transverse frequencies. Stability away from Γ wasn't calculated. Intensities are areas, averaged over directions and for a mole of the formula as it's written. A relative one has the largest as 100, and is null where symmetry forbids the line. Brackets give the direction of the field that is absorbed. Only the main shares of the kinetic energy are given.", "The remaining notes are on the crystal's structure and ground state.", "In a wide-gap oxide of Ti, V, Nb, Ta, Mo or W, the gap in r²SCAN is typically 0 to 15% below the measured edge of absorption, by our tests."], "values": {"infrared_active_lines": 93, "strongest_line_cm-1": 535, "its_intensity_km_per_mol": 1460, "total_intensity_km_per_mol": 17571, "highest_polar_longitudinal_frequency_cm-1": 802, "lines": [{"frequency_cm-1": 76, "symmetry": "Ag", "relative_intensity": null, "raman_active": true, "kinetic_energy": "Nb 40%, O 33%, Ca 27%"}, {"frequency_cm-1": 81, "symmetry": "Bg", "relative_intensity": null, "raman_active": true, "kinetic_energy": "Nb 40%, Ca 36%, O 24%"}, {"frequency_cm-1": 82, "symmetry": "Bu (⊥ b)", "relative_intensity": 36, "raman_active": false, "kinetic_energy": "Ca 45%, O 41%"}, {"frequency_cm-1": 86, "symmetry": "Bu (⊥ b)", "relative_intensity": 9, "raman_active": false, "kinetic_energy": "O 44%, Ca 38%, Nb 18%"}, {"frequency_cm-1": 87, "symmetry": "Au (∥ b)", "relative_intensity": 2, "raman_active": false, "kinetic_energy": "Ca 46%, O 29%, Nb 25%"}, {"frequency_cm-1": 87, "symmetry": "Bg", "relative_intensity": null, "raman_active": true, "kinetic_energy": "Ca 44%, Nb 33%, O 23%"}, {"frequency_cm-1": 93, "symmetry": "Au (∥ b)", "relative_intensity": 9, "raman_active": false, "kinetic_energy": "Nb 39%, Ca 33%, O 27%"}, {"frequency_cm-1": 95, "symmetry": "Ag", "relative_intensity": null, "raman_active": true, "kinetic_energy": "Ca 47%, O 30%, Nb 23%"}, {"frequency_cm-1": 103, "symmetry": "Ag", "relative_intensity": null, "raman_active": true, "kinetic_energy": "Nb 38%, O 34%, Ca 29%"}, {"frequency_cm-1": 106, "symmetry": "Bg", "relative_intensity": null, "raman_active": true, "kinetic_energy": "Ca 36%, O 34%, Nb 30%"}, {"frequency_cm-1": 111, "symmetry": "Au (∥ b)", "relative_intensity": 13, "raman_active": false, "kinetic_energy": "Nb 38%, Ca 32%, O 29%"}, {"frequency_cm-1": 113, "symmetry": "Bg", "relative_intensity": null, "raman_active": true, "kinetic_energy": "Ca 38%, O 36%, Nb 26%"}, {"frequency_cm-1": 115, "symmetry": "Bu (⊥ b)", "relative_intensity": 2, "raman_active": false, "kinetic_energy": "Ca 40%, Nb 33%, O 27%"}, {"frequency_cm-1": 124, "symmetry": "Bu (⊥ b)", "relative_intensity": 9, "raman_active": false, "kinetic_energy": "Ca 68%, O 23%"}, {"frequency_cm-1": 128, "symmetry": "Bu (⊥ b)", "relative_intensity": 6, "raman_active": false, "kinetic_energy": "Nb 37%, Ca 36%, O 27%"}, {"frequency_cm-1": 128, "symmetry": "Au (∥ b)", "relative_intensity": 10, "raman_active": false, "kinetic_energy": "Ca 49%, Nb 27%, O 24%"}, {"frequency_cm-1": 129, "symmetry": "Ag", "relative_intensity": null, "raman_active": true, "kinetic_energy": "Nb 44%, Ca 36%, O 20%"}, {"frequency_cm-1": 132, "symmetry": "Ag", "relative_intensity": null, "raman_active": true, "kinetic_energy": "Ca 58%, Nb 27%, O 16%"}, {"frequency_cm-1": 137, "symmetry": "Bg", "relative_intensity": null, "raman_active": true, "kinetic_energy": "Nb 50%, O 34%, Ca 16%"}, {"frequency_cm-1": 138, "symmetry": "Au (∥ b)", "relative_intensity": 0, "raman_active": false, "kinetic_energy": "Ca 45%, O 30%, Nb 24%"}, {"frequency_cm-1": 140, "symmetry": "Au (∥ b)", "relative_intensity": 0, "raman_active": false, "kinetic_energy": "Ca 51%, O 37%"}, {"frequency_cm-1": 141, "symmetry": "Bu (⊥ b)", "relative_intensity": 13, "raman_active": false, "kinetic_energy": "Ca 52%, O 33%, Nb 15%"}, {"frequency_cm-1": 145, "symmetry": "Bg", "relative_intensity": null, "raman_active": true, "kinetic_energy": "O 36%, Ca 35%, Nb 29%"}, {"frequency_cm-1": 147, "symmetry": "Ag", "relative_intensity": null, "raman_active": true, "kinetic_energy": "Nb 38%, Ca 33%, O 29%"}, {"frequency_cm-1": 147, "symmetry": "Bg", "relative_intensity": null, "raman_active": true, "kinetic_energy": "Ca 59%, O 25%, Nb 16%"}, {"frequency_cm-1": 148, "symmetry": "Au (∥ b)", "relative_intensity": 0, "raman_active": false, "kinetic_energy": "Ca 65%, O 24%"}, {"frequency_cm-1": 151, "symmetry": "Au (∥ b)", "relative_intensity": 0, "raman_active": false, "kinetic_energy": "Ca 56%, O 36%"}, {"frequency_cm-1": 154, "symmetry": "Ag", "relative_intensity": null, "raman_active": true, "kinetic_energy": "O 42%, Ca 35%, Nb 23%"}, {"frequency_cm-1": 155, "symmetry": "Bu (⊥ b)", "relative_intensity": 2, "raman_active": false, "kinetic_energy": "Ca 74%, O 17%"}, {"frequency_cm-1": 161, "symmetry": "Au (∥ b)", "relative_intensity": 0, "raman_active": false, "kinetic_energy": "Ca 41%, Nb 34%, O 26%"}, {"frequency_cm-1": 163, "symmetry": "Ag", "relative_intensity": null, "raman_active": true, "kinetic_energy": "O 48%, Ca 46%"}, {"frequency_cm-1": 167, "symmetry": "Au (∥ b)", "relative_intensity": 15, "raman_active": false, "kinetic_energy": "Ca 54%, O 26%, Nb 20%"}, {"frequency_cm-1": 168, "symmetry": "Bu (⊥ b)", "relative_intensity": 2, "raman_active": false, "kinetic_energy": "Ca 61%, O 26%"}, {"frequency_cm-1": 171, "symmetry": "Bg", "relative_intensity": null, "raman_active": true, "kinetic_energy": "Ca 59%, O 25%, Nb 16%"}, {"frequency_cm-1": 177, "symmetry": "Bu (⊥ b)", "relative_intensity": 15, "raman_active": false, "kinetic_energy": "Ca 68%, Nb 17%"}, {"frequency_cm-1": 178, "symmetry": "Ag", "relative_intensity": null, "raman_active": true, "kinetic_energy": "O 62%, Ca 31%"}, {"frequency_cm-1": 178, "symmetry": "Au (∥ b)", "relative_intensity": 2, "raman_active": false, "kinetic_energy": "O 50%, Ca 46%"}, {"frequency_cm-1": 178, "symmetry": "Bg", "relative_intensity": null, "raman_active": true, "kinetic_energy": "Ca 45%, O 42%"}, {"frequency_cm-1": 183, "symmetry": "Ag", "relative_intensity": null, "raman_active": true, "kinetic_energy": "O 52%, Ca 45%"}, {"frequency_cm-1": 187, "symmetry": "Bg", "relative_intensity": null, "raman_active": true, "kinetic_energy": "Ca 56%, O 28%, Nb 16%"}, {"frequency_cm-1": 189, "symmetry": "Au (∥ b)", "relative_intensity": 71, "raman_active": false, "kinetic_energy": "O 46%, Ca 45%"}, {"frequency_cm-1": 191, "symmetry": "Bu (⊥ b)", "relative_intensity": 44, "raman_active": false, "kinetic_energy": "O 37%, Ca 35%, Nb 28%"}, {"frequency_cm-1": 194, "symmetry": "Bu (⊥ b)", "relative_intensity": 27, "raman_active": false, "kinetic_energy": "O 63%, Ca 19%, Nb 18%"}, {"frequency_cm-1": 196, "symmetry": "Au (∥ b)", "relative_intensity": 13, "raman_active": false, "kinetic_energy": "Ca 50%, Nb 33%, O 18%"}, {"frequency_cm-1": 196, "symmetry": "Ag", "relative_intensity": null, "raman_active": true, "kinetic_energy": "Ca 44%, Nb 33%, O 23%"}, {"frequency_cm-1": 198, "symmetry": "Bg", "relative_intensity": null, "raman_active": true, "kinetic_energy": "Ca 54%, O 32%"}, {"frequency_cm-1": 199, "symmetry": "Bg", "relative_intensity": null, "raman_active": true, "kinetic_energy": "O 46%, Ca 33%, Nb 21%"}, {"frequency_cm-1": 200, "symmetry": "Bu (⊥ b)", "relative_intensity": 1, "raman_active": false, "kinetic_energy": "O 58%, Ca 35%"}, {"frequency_cm-1": 206, "symmetry": "Ag", "relative_intensity": null, "raman_active": true, "kinetic_energy": "Ca 49%, O 39%"}, {"frequency_cm-1": 206, "symmetry": "Au (∥ b)", "relative_intensity": 3, "raman_active": false, "kinetic_energy": "O 51%, Ca 36%"}, {"frequency_cm-1": 209, "symmetry": "Bg", "relative_intensity": null, "raman_active": true, "kinetic_energy": "Ca 50%, O 40%"}, {"frequency_cm-1": 209, "symmetry": "Bu (⊥ b)", "relative_intensity": 46, "raman_active": false, "kinetic_energy": "O 44%, Ca 35%, Nb 21%"}, {"frequency_cm-1": 212, "symmetry": "Ag", "relative_intensity": null, "raman_active": true, "kinetic_energy": "O 38%, Ca 37%, Nb 26%"}, {"frequency_cm-1": 215, "symmetry": "Au (∥ b)", "relative_intensity": 31, "raman_active": false, "kinetic_energy": "Ca 50%, O 42%"}, {"frequency_cm-1": 215, "symmetry": "Bu (⊥ b)", "relative_intensity": 15, "raman_active": false, "kinetic_energy": "Ca 53%, O 38%"}, {"frequency_cm-1": 218, "symmetry": "Bu (⊥ b)", "relative_intensity": 43, "raman_active": false, "kinetic_energy": "Ca 58%, O 37%"}, {"frequency_cm-1": 221, "symmetry": "Au (∥ b)", "relative_intensity": 5, "raman_active": false, "kinetic_energy": "O 48%, Ca 46%"}, {"frequency_cm-1": 224, "symmetry": "Ag", "relative_intensity": null, "raman_active": true, "kinetic_energy": "Ca 61%, O 33%"}, {"frequency_cm-1": 226, "symmetry": "Bg", "relative_intensity": null, "raman_active": true, "kinetic_energy": "O 46%, Ca 36%, Nb 18%"}, {"frequency_cm-1": 230, "symmetry": "Bu (⊥ b)", "relative_intensity": 14, "raman_active": false, "kinetic_energy": "Ca 60%, O 21%, Nb 19%"}, {"frequency_cm-1": 231, "symmetry": "Ag", "relative_intensity": null, "raman_active": true, "kinetic_energy": "O 44%, Ca 38%, Nb 18%"}, {"frequency_cm-1": 232, "symmetry": "Bg", "relative_intensity": null, "raman_active": true, "kinetic_energy": "O 51%, Ca 34%, Nb 15%"}, {"frequency_cm-1": 235, "symmetry": "Au (∥ b)", "relative_intensity": 0, "raman_active": false, "kinetic_energy": "Ca 49%, O 48%"}, {"frequency_cm-1": 236, "symmetry": "Bg", "relative_intensity": null, "raman_active": true, "kinetic_energy": "Ca 49%, O 35%, Nb 16%"}, {"frequency_cm-1": 237, "symmetry": "Bu (⊥ b)", "relative_intensity": 4, "raman_active": false, "kinetic_energy": "Ca 53%, O 37%"}, {"frequency_cm-1": 240, "symmetry": "Au (∥ b)", "relative_intensity": 4, "raman_active": false, "kinetic_energy": "O 51%, Ca 47%"}, {"frequency_cm-1": 242, "symmetry": "Bu (⊥ b)", "relative_intensity": 0, "raman_active": false, "kinetic_energy": "Ca 60%, O 32%"}, {"frequency_cm-1": 245, "symmetry": "Ag", "relative_intensity": null, "raman_active": true, "kinetic_energy": "O 42%, Ca 40%, Nb 18%"}, {"frequency_cm-1": 253, "symmetry": "Au (∥ b)", "relative_intensity": 2, "raman_active": false, "kinetic_energy": "O 46%, Ca 43%"}, {"frequency_cm-1": 256, "symmetry": "Bg", "relative_intensity": null, "raman_active": true, "kinetic_energy": "O 52%, Ca 35%"}, {"frequency_cm-1": 259, "symmetry": "Au (∥ b)", "relative_intensity": 6, "raman_active": false, "kinetic_energy": "Ca 49%, O 42%"}, {"frequency_cm-1": 261, "symmetry": "Bg", "relative_intensity": null, "raman_active": true, "kinetic_energy": "O 58%, Ca 37%"}, {"frequency_cm-1": 262, "symmetry": "Ag", "relative_intensity": null, "raman_active": true, "kinetic_energy": "Ca 53%, O 40%"}, {"frequency_cm-1": 265, "symmetry": "Bu (⊥ b)", "relative_intensity": 2, "raman_active": false, "kinetic_energy": "Ca 61%, O 28%"}, {"frequency_cm-1": 268, "symmetry": "Ag", "relative_intensity": null, "raman_active": true, "kinetic_energy": "O 62%, Ca 25%"}, {"frequency_cm-1": 269, "symmetry": "Ag", "relative_intensity": null, "raman_active": true, "kinetic_energy": "O 52%, Ca 32%, Nb 16%"}, {"frequency_cm-1": 271, "symmetry": "Au (∥ b)", "relative_intensity": 0, "raman_active": false, "kinetic_energy": "Ca 74%, O 19%"}, {"frequency_cm-1": 274, "symmetry": "Au (∥ b)", "relative_intensity": 2, "raman_active": false, "kinetic_energy": "O 51%, Ca 34%"}, {"frequency_cm-1": 281, "symmetry": "Ag", "relative_intensity": null, "raman_active": true, "kinetic_energy": "O 64%, Ca 22%"}, {"frequency_cm-1": 283, "symmetry": "Bg", "relative_intensity": null, "raman_active": true, "kinetic_energy": "O 51%, Ca 31%, Nb 19%"}, {"frequency_cm-1": 286, "symmetry": "Bu (⊥ b)", "relative_intensity": 12, "raman_active": false, "kinetic_energy": "Ca 57%, O 39%"}, {"frequency_cm-1": 286, "symmetry": "Au (∥ b)", "relative_intensity": 0, "raman_active": false, "kinetic_energy": "O 64%, Ca 30%"}, {"frequency_cm-1": 289, "symmetry": "Bu (⊥ b)", "relative_intensity": 24, "raman_active": false, "kinetic_energy": "Ca 58%, O 41%"}, {"frequency_cm-1": 291, "symmetry": "Bg", "relative_intensity": null, "raman_active": true, "kinetic_energy": "O 60%, Ca 26%"}, {"frequency_cm-1": 293, "symmetry": "Au (∥ b)", "relative_intensity": 0, "raman_active": false, "kinetic_energy": "O 57%, Ca 41%"}, {"frequency_cm-1": 294, "symmetry": "Bu (⊥ b)", "relative_intensity": 15, "raman_active": false, "kinetic_energy": "O 48%, Ca 44%"}, {"frequency_cm-1": 294, "symmetry": "Ag", "relative_intensity": null, "raman_active": true, "kinetic_energy": "O 48%, Ca 28%, Nb 24%"}, {"frequency_cm-1": 298, "symmetry": "Ag", "relative_intensity": null, "raman_active": true, "kinetic_energy": "O 78%"}, {"frequency_cm-1": 299, "symmetry": "Bu (⊥ b)", "relative_intensity": 6, "raman_active": false, "kinetic_energy": "O 46%, Ca 44%"}, {"frequency_cm-1": 305, "symmetry": "Bu (⊥ b)", "relative_intensity": 24, "raman_active": false, "kinetic_energy": "O 39%, Ca 37%, Nb 24%"}, {"frequency_cm-1": 305, "symmetry": "Au (∥ b)", "relative_intensity": 0, "raman_active": false, "kinetic_energy": "Ca 43%, O 37%, Nb 20%"}, {"frequency_cm-1": 306, "symmetry": "Bg", "relative_intensity": null, "raman_active": true, "kinetic_energy": "O 71%, Nb 17%"}, {"frequency_cm-1": 313, "symmetry": "Au (∥ b)", "relative_intensity": 0, "raman_active": false, "kinetic_energy": "Ca 57%, O 32%"}, {"frequency_cm-1": 315, "symmetry": "Ag", "relative_intensity": null, "raman_active": true, "kinetic_energy": "O 73%, Nb 18%"}, {"frequency_cm-1": 322, "symmetry": "Au (∥ b)", "relative_intensity": 2, "raman_active": false, "kinetic_energy": "O 48%, Ca 40%"}, {"frequency_cm-1": 323, "symmetry": "Bu (⊥ b)", "relative_intensity": 7, "raman_active": false, "kinetic_energy": "O 48%, Ca 42%"}, {"frequency_cm-1": 327, "symmetry": "Ag", "relative_intensity": null, "raman_active": true, "kinetic_energy": "O 68%, Nb 23%"}, {"frequency_cm-1": 328, "symmetry": "Bu (⊥ b)", "relative_intensity": 16, "raman_active": false, "kinetic_energy": "O 50%, Ca 37%"}, {"frequency_cm-1": 328, "symmetry": "Au (∥ b)", "relative_intensity": 28, "raman_active": false, "kinetic_energy": "O 53%, Ca 38%"}, {"frequency_cm-1": 328, "symmetry": "Bg", "relative_intensity": null, "raman_active": true, "kinetic_energy": "O 68%, Nb 17%"}, {"frequency_cm-1": 332, "symmetry": "Ag", "relative_intensity": null, "raman_active": true, "kinetic_energy": "O 65%, Nb 22%"}, {"frequency_cm-1": 334, "symmetry": "Bg", "relative_intensity": null, "raman_active": true, "kinetic_energy": "O 63%, Ca 20%, Nb 18%"}, {"frequency_cm-1": 335, "symmetry": "Bu (⊥ b)", "relative_intensity": 4, "raman_active": false, "kinetic_energy": "O 44%, Ca 41%"}, {"frequency_cm-1": 345, "symmetry": "Au (∥ b)", "relative_intensity": 6, "raman_active": false, "kinetic_energy": "O 49%, Nb 27%, Ca 24%"}, {"frequency_cm-1": 347, "symmetry": "Ag", "relative_intensity": null, "raman_active": true, "kinetic_energy": "O 79%, Nb 16%"}, {"frequency_cm-1": 350, "symmetry": "Bu (⊥ b)", "relative_intensity": 37, "raman_active": false, "kinetic_energy": "O 50%, Nb 25%, Ca 25%"}, {"frequency_cm-1": 354, "symmetry": "Au (∥ b)", "relative_intensity": 52, "raman_active": false, "kinetic_energy": "O 47%, Ca 34%, Nb 19%"}, {"frequency_cm-1": 361, "symmetry": "Bu (⊥ b)", "relative_intensity": 54, "raman_active": false, "kinetic_energy": "O 70%, Ca 19%"}, {"frequency_cm-1": 362, "symmetry": "Bg", "relative_intensity": null, "raman_active": true, "kinetic_energy": "O 69%, Nb 23%"}, {"frequency_cm-1": 366, "symmetry": "Bg", "relative_intensity": null, "raman_active": true, "kinetic_energy": "O 89%"}, {"frequency_cm-1": 371, "symmetry": "Au (∥ b)", "relative_intensity": 0, "raman_active": false, "kinetic_energy": "O 62%, Ca 21%, Nb 17%"}, {"frequency_cm-1": 371, "symmetry": "Ag", "relative_intensity": null, "raman_active": true, "kinetic_energy": "O 97%"}, {"frequency_cm-1": 376, "symmetry": "Au (∥ b)", "relative_intensity": 14, "raman_active": false, "kinetic_energy": "O 79%, Ca 17%"}, {"frequency_cm-1": 383, "symmetry": "Au (∥ b)", "relative_intensity": 2, "raman_active": false, "kinetic_energy": "O 85%"}, {"frequency_cm-1": 386, "symmetry": "Ag", "relative_intensity": null, "raman_active": true, "kinetic_energy": "O 93%"}, {"frequency_cm-1": 390, "symmetry": "Bg", "relative_intensity": null, "raman_active": true, "kinetic_energy": "O 76%, Nb 20%"}, {"frequency_cm-1": 396, "symmetry": "Ag", "relative_intensity": null, "raman_active": true, "kinetic_energy": "O 91%"}, {"frequency_cm-1": 397, "symmetry": "Bu (⊥ b)", "relative_intensity": 7, "raman_active": false, "kinetic_energy": "O 79%"}, {"frequency_cm-1": 401, "symmetry": "Au (∥ b)", "relative_intensity": 1, "raman_active": false, "kinetic_energy": "O 81%, Ca 16%"}, {"frequency_cm-1": 401, "symmetry": "Ag", "relative_intensity": null, "raman_active": true, "kinetic_energy": "O 83%"}, {"frequency_cm-1": 410, "symmetry": "Bu (⊥ b)", "relative_intensity": 0, "raman_active": false, "kinetic_energy": "O 90%"}, {"frequency_cm-1": 411, "symmetry": "Bg", "relative_intensity": null, "raman_active": true, "kinetic_energy": "O 90%"}, {"frequency_cm-1": 413, "symmetry": "Bg", "relative_intensity": null, "raman_active": true, "kinetic_energy": "O 92%"}, {"frequency_cm-1": 416, "symmetry": "Bu (⊥ b)", "relative_intensity": 8, "raman_active": false, "kinetic_energy": "O 67%, Nb 20%"}, {"frequency_cm-1": 425, "symmetry": "Au (∥ b)", "relative_intensity": 6, "raman_active": false, "kinetic_energy": "O 80%"}, {"frequency_cm-1": 426, "symmetry": "Bu (⊥ b)", "relative_intensity": 3, "raman_active": false, "kinetic_energy": "O 90%"}, {"frequency_cm-1": 434, "symmetry": "Bg", "relative_intensity": null, "raman_active": true, "kinetic_energy": "O 93%"}, {"frequency_cm-1": 440, "symmetry": "Bu (⊥ b)", "relative_intensity": 8, "raman_active": false, "kinetic_energy": "O 92%"}, {"frequency_cm-1": 445, "symmetry": "Bg", "relative_intensity": null, "raman_active": true, "kinetic_energy": "O 97%"}, {"frequency_cm-1": 445, "symmetry": "Au (∥ b)", "relative_intensity": 2, "raman_active": false, "kinetic_energy": "O 92%"}, {"frequency_cm-1": 446, "symmetry": "Ag", "relative_intensity": null, "raman_active": true, "kinetic_energy": "O 95%"}, {"frequency_cm-1": 448, "symmetry": "Ag", "relative_intensity": null, "raman_active": true, "kinetic_energy": "O 92%"}, {"frequency_cm-1": 454, "symmetry": "Bg", "relative_intensity": null, "raman_active": true, "kinetic_energy": "O 88%"}, {"frequency_cm-1": 461, "symmetry": "Ag", "relative_intensity": null, "raman_active": true, "kinetic_energy": "O 94%"}, {"frequency_cm-1": 462, "symmetry": "Bu (⊥ b)", "relative_intensity": 3, "raman_active": false, "kinetic_energy": "O 82%"}, {"frequency_cm-1": 463, "symmetry": "Bg", "relative_intensity": null, "raman_active": true, "kinetic_energy": "O 97%"}, {"frequency_cm-1": 463, "symmetry": "Au (∥ b)", "relative_intensity": 0, "raman_active": false, "kinetic_energy": "O 88%"}, {"frequency_cm-1": 467, "symmetry": "Bu (⊥ b)", "relative_intensity": 3, "raman_active": false, "kinetic_energy": "O 96%"}, {"frequency_cm-1": 472, "symmetry": "Bu (⊥ b)", "relative_intensity": 6, "raman_active": false, "kinetic_energy": "O 96%"}, {"frequency_cm-1": 472, "symmetry": "Au (∥ b)", "relative_intensity": 0, "raman_active": false, "kinetic_energy": "O 91%"}, {"frequency_cm-1": 475, "symmetry": "Bg", "relative_intensity": null, "raman_active": true, "kinetic_energy": "O 99%"}, {"frequency_cm-1": 483, "symmetry": "Ag", "relative_intensity": null, "raman_active": true, "kinetic_energy": "O 96%", "motion": "stretches Nb–O"}, {"frequency_cm-1": 485, "symmetry": "Bu (⊥ b)", "relative_intensity": 23, "raman_active": false, "kinetic_energy": "O 97%", "motion": "stretches Nb–O"}, {"frequency_cm-1": 486, "symmetry": "Bg", "relative_intensity": null, "raman_active": true, "kinetic_energy": "O 98%", "motion": "stretches Nb–O"}, {"frequency_cm-1": 487, "symmetry": "Au (∥ b)", "relative_intensity": 3, "raman_active": false, "kinetic_energy": "O 88%", "motion": "stretches Nb–O"}, {"frequency_cm-1": 497, "symmetry": "Ag", "relative_intensity": null, "raman_active": true, "kinetic_energy": "O 98%", "motion": "stretches Nb–O"}, {"frequency_cm-1": 498, "symmetry": "Au (∥ b)", "relative_intensity": 0, "raman_active": false, "kinetic_energy": "O 96%", "motion": "stretches Nb–O"}, {"frequency_cm-1": 507, "symmetry": "Bg", "relative_intensity": null, "raman_active": true, "kinetic_energy": "O 94%", "motion": "stretches Nb–O"}, {"frequency_cm-1": 516, "symmetry": "Ag", "relative_intensity": null, "raman_active": true, "kinetic_energy": "O 97%", "motion": "stretches Nb–O"}, {"frequency_cm-1": 517, "symmetry": "Bu (⊥ b)", "relative_intensity": 21, "raman_active": false, "kinetic_energy": "O 88%", "motion": "stretches Nb–O"}, {"frequency_cm-1": 520, "symmetry": "Au (∥ b)", "relative_intensity": 23, "raman_active": false, "kinetic_energy": "O 95%", "motion": "stretches Nb–O"}, {"frequency_cm-1": 535, "symmetry": "Bu (⊥ b)", "relative_intensity": 100, "raman_active": false, "kinetic_energy": "O 89%", "motion": "stretches Nb–O"}, {"frequency_cm-1": 590, "symmetry": "Au (∥ b)", "relative_intensity": 22, "raman_active": false, "kinetic_energy": "O 91%", "motion": "stretches Nb–O"}, {"frequency_cm-1": 594, "symmetry": "Bu (⊥ b)", "relative_intensity": 69, "raman_active": false, "kinetic_energy": "O 92%", "motion": "stretches Nb–O"}, {"frequency_cm-1": 595, "symmetry": "Ag", "relative_intensity": null, "raman_active": true, "kinetic_energy": "O 91%", "motion": "stretches Nb–O"}, {"frequency_cm-1": 596, "symmetry": "Bg", "relative_intensity": null, "raman_active": true, "kinetic_energy": "O 93%", "motion": "stretches Nb–O"}, {"frequency_cm-1": 601, "symmetry": "Bg", "relative_intensity": null, "raman_active": true, "kinetic_energy": "O 90%", "motion": "stretches Nb–O"}, {"frequency_cm-1": 601, "symmetry": "Bu (⊥ b)", "relative_intensity": 6, "raman_active": false, "kinetic_energy": "O 91%", "motion": "stretches Nb–O"}, {"frequency_cm-1": 606, "symmetry": "Ag", "relative_intensity": null, "raman_active": true, "kinetic_energy": "O 92%", "motion": "stretches Nb–O"}, {"frequency_cm-1": 608, "symmetry": "Au (∥ b)", "relative_intensity": 61, "raman_active": false, "kinetic_energy": "O 92%", "motion": "stretches Nb–O"}, {"frequency_cm-1": 618, "symmetry": "Au (∥ b)", "relative_intensity": 2, "raman_active": false, "kinetic_energy": "O 90%", "motion": "stretches Nb–O"}, {"frequency_cm-1": 619, "symmetry": "Bu (⊥ b)", "relative_intensity": 19, "raman_active": false, "kinetic_energy": "O 89%", "motion": "stretches Nb–O"}, {"frequency_cm-1": 622, "symmetry": "Bg", "relative_intensity": null, "raman_active": true, "kinetic_energy": "O 90%", "motion": "stretches Nb–O"}, {"frequency_cm-1": 622, "symmetry": "Ag", "relative_intensity": null, "raman_active": true, "kinetic_energy": "O 92%", "motion": "stretches Nb–O"}, {"frequency_cm-1": 642, "symmetry": "Au (∥ b)", "relative_intensity": 5, "raman_active": false, "kinetic_energy": "O 89%", "motion": "stretches Nb–O"}, {"frequency_cm-1": 650, "symmetry": "Bu (⊥ b)", "relative_intensity": 9, "raman_active": false, "kinetic_energy": "O 85%", "motion": "stretches Nb–O"}, {"frequency_cm-1": 704, "symmetry": "Bg", "relative_intensity": null, "raman_active": true, "kinetic_energy": "O 85%", "motion": "stretches Nb–O"}, {"frequency_cm-1": 714, "symmetry": "Ag", "relative_intensity": null, "raman_active": true, "kinetic_energy": "O 91%", "motion": "stretches Nb–O"}, {"frequency_cm-1": 735, "symmetry": "Bg", "relative_intensity": null, "raman_active": true, "kinetic_energy": "O 86%", "motion": "stretches Nb–O"}, {"frequency_cm-1": 776, "symmetry": "Au (∥ b)", "relative_intensity": 0, "raman_active": false, "kinetic_energy": "O 94%", "motion": "stretches Nb–O"}, {"frequency_cm-1": 778, "symmetry": "Ag", "relative_intensity": null, "raman_active": true, "kinetic_energy": "O 94%", "motion": "stretches Nb–O"}, {"frequency_cm-1": 778, "symmetry": "Bu (⊥ b)", "relative_intensity": 4, "raman_active": false, "kinetic_energy": "O 98%", "motion": "stretches Nb–O"}, {"frequency_cm-1": 779, "symmetry": "Bg", "relative_intensity": null, "raman_active": true, "kinetic_energy": "O 98%", "motion": "stretches Nb–O"}, {"frequency_cm-1": 782, "symmetry": "Bu (⊥ b)", "relative_intensity": 6, "raman_active": false, "kinetic_energy": "O 98%", "motion": "stretches Nb–O"}, {"frequency_cm-1": 790, "symmetry": "Ag", "relative_intensity": null, "raman_active": true, "kinetic_energy": "O 93%", "motion": "stretches Nb–O"}, {"frequency_cm-1": 794, "symmetry": "Au (∥ b)", "relative_intensity": 0, "raman_active": false, "kinetic_energy": "O 90%", "motion": "stretches Nb–O"}, {"frequency_cm-1": 796, "symmetry": "Bg", "relative_intensity": null, "raman_active": true, "kinetic_energy": "O 97%", "motion": "stretches Nb–O"}]}, "structure": {"cell": {"a": 9.82, "b": 5.522, "c": 17.049, "beta": 123.98}, "sites": [["Ca", "2a", 0, 0, 0], ["Ca", "2d", 0.5, 0, 0.5], ["Ca", "4e", 0.0449, 0.0204, 0.3917], ["Ca", "4e", 0.2865, 0.5022, 0.7705], ["Ca", "4e", 0.3776, 0.0165, 0.0738], ["Nb", "4e", 0.1768, 0.5103, 0.3371], ["Nb", "4e", 0.3301, 0.5082, 0.1621], ["O", "4e", 0.0474, 0.7005, 0.7502], ["O", "4e", 0.1244, 0.616, 0.4246], ["O", "4e", 0.1714, 0.1699, 0.5515], ["O", "4e", 0.1995, 0.7019, 0.6291], ["O", "4e", 0.2232, 0.0926, 0.7342], ["O", "4e", 0.2636, 0.2096, 0.4026], ["O", "4e", 0.3798, 0.6778, 0.3989], ["O", "4e", 0.4435, 0.6183, 0.1066], ["O", "4e", 0.479, 0.2133, 0.2175]], "relaxed_in": "r²SCAN", "starting_structure": "a calculated one from the Materials Project"}, "ground_state": {"method": "r²SCAN", "program": "dft", "energy_above_hull_meV_per_atom": 0, "magnetic_order": "none"}, "notes_on_the_results": {"notes": ["The Born charges, as means over directions and each element's atoms, are 2.54 for Ca, 6.40 for Nb and −2.55 for O. A line's dipole needn't follow from the mean Born charges, since their principal values run from 1.75 to 3.32 for Ca and from −4.75 to −1.55 for O."]}, "run_times": {"this_property": ["r²SCAN DFPT Γ-point phonons, permittivity and Born charges with their ground state (60 atoms, 16 k-points, further k-points of its own for the field's response): 6.7 min on 16 vCPUs (AMD EPYC)."]}}